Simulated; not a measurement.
{"formula": "ScTiCu", "space_group": "P4/nmm", "property": "plasma frequency and Fermi velocity", "method": {"name": "r²SCAN", "program": "The DFT code and BoltzTraP2 26.3.1", "known_error": "In our tests on 28 metals, its plasma frequencies missed the measured ones by 13% in the median and were mostly too high, most of all in the magnets Fe and FeSn, at 1.7 and 2.6 times the measured."}, "notes": ["BoltzTraP2 interpolated the bands from 198 irreducible k-points. The sums over the Fermi surface are at 300 K, without spin–orbit coupling. The plasma frequency is Drude's, unscreened. All electrons are taken to have one mean free path λ, which isn't calculated. Correlations that make electrons heavier are left out.", "These are the figures of the magnetic order that is given, and can change much with that order."], "caution": "The crystal's structure or ground state is in some doubt; see the notes after the results.", "structure": {"origin_choice": 2, "cell": {"a": 3.085, "c": 10.936}, "sites": [["Sc", "2c", 0.25, 0.25, 0.1191], ["Ti", "2c", 0.25, 0.25, 0.4205], ["Cu", "2c", 0.25, 0.25, 0.7143]], "relaxed_in": "r²SCAN", "starting_structure": "a calculated one from the Open Quantum Materials Database"}, "values": {"plasma_frequency_eV": 3.77, "rms_fermi_velocity_1e5_m_per_s": 2.96, "resistivity_times_mean_free_path_1e-16_ohm_m2": 11.0, "lowest_plasma_frequency_eV": 2.71, "highest_plasma_frequency_eV": 4.2, "resistivity_times_mean_free_path_along_best_axis_1e-16_ohm_m2": 8.89, "resistivity_times_mean_free_path_along_worst_axis_1e-16_ohm_m2": 20.8, "spin_polarisation_of_current_percent": -7}, "ground_state": {"method": "r²SCAN", "program": "dft", "energy_above_hull_meV_per_atom": 82, "magnetic_order": "ferromagnetic", "kind_of_order_is_decided_in_this_method": false}, "notes_on_the_results": {"notes": ["The plasma frequency is 4.20 eV in the ab plane and 2.71 along c, with a root mean square of 3.77.", "The resistivity times λ is 8.89 × 10⁻¹⁶ Ω m² in the ab plane and 20.8 along c, with a harmonic mean of 11.0.", "The mean plasma frequency is 2.57 eV for the majority spin and 2.76 eV for the minority spin, which add in squares. In these sums the two spins have 0.57 and 0.51 states per eV and atom, with root-mean-square velocities of 2.79 and 3.13 × 10⁵ m/s. With one relaxation time, the current's spin polarisation is 7%, in favour of the minority spin.", "The remaining notes are on the crystal's structure and ground state.", "The magnetic order is undecided, since the lowest states are too close to rank with confidence. DFT often gives a metal weak moments that the real one lacks, so this one's may not be real."]}, "run_times": {"this_property": ["r²SCAN single point with band energies (6 atoms, 864 k-points, bands at 84 k-points, spin-polarised): 40 s on 4 vCPUs (AMD EPYC).", "r²SCAN single point with band energies, 2 runs (6 atoms, 864 k-points, spin-polarised): 17 s (bands at 198 k-points) and 17 s (bands at 320 k-points) on 16 vCPUs (AMD EPYC).", "BoltzTraP2, band interpolation and Boltzmann transport, 2 runs (6 atoms): 4 s (10 bands, 84 irreducible k-points) and 4 s (11 bands, 198 irreducible k-points) on 4 vCPUs (Intel Xeon).", "Together these used 12 vCPU-minutes."]}}